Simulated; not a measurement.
{"formula": "LaNb2N3", "space_group": "Immm", "property": "orbital make-up of the electronic states", "method": {"name": "r²SCAN, with Löwdin's projections of the states", "program": "our DFT code", "known_error": "In our tests on 61 crystals, our DFT code and VASP agreed within 0.05 eV on a centre and 1 point on a share nine times in ten, but another choice of orbitals often changes a share by 10 to 60% of itself, and typically moves a centre by 0.1 eV, or by 0.3 for an early metal's d and 0.7 for a metal's p."}, "notes": ["Our DFT code projects the states on free atoms' orbitals, made orthogonal by Löwdin's method, and our own script averages over energy, so counts and shares are approximate.", "A shell's centre is the mean energy of the middle 80% of its filled states, over all its element's atoms, and its marks are the means around their 10% and 90% points. Its count includes its share of the bonds, so a formally empty shell has one too.", "What a shell has below the lowest energy that is counted, as in the 2s bands of N, O and F, is left out, so its count can be short.", "Energies are from the Fermi level, and states are counted down to −12 eV. A shell may have gaps between its marks, so its centre is a mean and needn't be a level. Weight in a distant band can pull a mark far out, and the centre too.", "Densities of states are of both spins, and are converged to about 5%, except beside narrow peaks and in dips. Those at the Fermi level are averaged over about 0.1 eV, so beside a steep edge they take in its tail.", "The rest of the states lies in shells that aren't named, such as most elements' outer s, or in no orbital, as between the atoms. Most metals' empty p shells aren't projected on, so their neighbours' counts and shares take in part of that weight.", "The d shell of La is wide enough to take in part of the neighbours' states, so its weight in the filled states and at the Fermi level can be too high.", "The f shell of La is empty in the free atom, so its count is mixed in from other states, and its weight in the filled states and at the Fermi level depends much on the projection."], "structure": {"cell": {"a": 3.337, "b": 4.274, "c": 11.083}, "sites": [["La", "2a", 0, 0, 0], ["Nb", "4i", 0, 0, 0.312], ["N", "2c", 0.5, 0.5, 0], ["N", "4j", 0.5, 0, 0.1833]], "relaxed_in": "r²SCAN", "starting_structure": "a calculated one from the Alexandria database"}, "values": {"filled_shells": {"La 5d": {"electrons_per_atom": 1.6, "centre_eV": -3.56, "lower_mark_eV": -6.1, "upper_mark_eV": -0.8}, "La 4f": {"electrons_per_atom": 0.3, "centre_eV": -2.53, "lower_mark_eV": -5.5, "upper_mark_eV": -0.2}, "Nb 4d": {"electrons_per_atom": 3.4, "centre_eV": -3.88, "lower_mark_eV": -6.4, "upper_mark_eV": -0.6}, "N 2p": {"electrons_per_atom": 4.0, "centre_eV": -4.81, "lower_mark_eV": -6.5, "upper_mark_eV": -2.5}}, "states_at_the_fermi_level_per_eV_per_atom": 0.39, "mean_states_per_eV_per_atom_in_ranges_from_the_fermi_level": {"−1.5 to 0 eV": 0.3, "−0.3 to 0 eV": 0.36, "0 to 0.3 eV": 0.35, "0 to 1.5 eV": 0.45}, "shares_at_the_fermi_level_percent": {"Nb 4d": 59, "N 2p": 21, "La 5d": 10, "La 4f": 5, "the rest": 6}, "states_at_the_fermi_level_per_eV_per_atom_of_its_element": {"La 5d": 0.23, "La 4f": 0.12, "Nb 4d": 0.69, "N 2p": 0.16}}, "ground_state": {"method": "r²SCAN", "program": "our DFT code", "energy_above_hull_meV_per_atom": 23, "magnetic_order": "none"}, "notes_on_the_results": {"notes": ["Within 1.5 eV of the Fermi level the density of states, per eV and atom and averaged over about 0.1 eV, is highest (0.64) at the upper end of that range. Within 1.5 eV of the Fermi level it is lowest (0.27) at −1.40 eV."]}, "run_times": {"this_property": ["Our DFT code, r²SCAN single point with density of states (6 atoms, 11×11×11 k-mesh, 21×21×21 k-mesh for the density of states): 24 s on 16 vCPUs (AMD EPYC)."]}}